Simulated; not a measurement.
{"formula": "C14H14N2O6Sn", "space_group": "C2/c", "property": "orbital make-up of the electronic states", "method": {"name": "r²SCAN+rVV10, with Löwdin's projections of the states", "program": "our DFT code", "known_error": "In our tests on 61 crystals, our DFT code and VASP agreed within 0.05 eV on a centre and 1 point on a share nine times in ten, but another choice of orbitals often changes a share by 10 to 60% of itself, and typically moves a centre by 0.1 eV, or by 0.3 for an early metal's d and 0.7 for a metal's p."}, "notes": ["Our DFT code projects the states on free atoms' orbitals, made orthogonal by Löwdin's method, and our own script averages over energy, so counts and shares are approximate.", "A shell's centre is the mean energy of the middle 80% of its filled states, over all its element's atoms, and its marks are the means around their 10% and 90% points. Its count includes its share of the bonds, so a formally empty shell has one too.", "Energies are from the valence-band top, and states are counted down to −12 eV, or −17 for Sn 5s. A shell may have gaps between its marks, so its centre is a mean and needn't be a level. Weight in a distant band can pull a mark far out, and the centre too.", "The shares of the highest filled and the lowest empty state are means over any states that are degenerate with them. Those within 0.3 eV can differ, since a flatter band nearby can outweigh that state.", "The rest of the states lies in shells that aren't named, such as most elements' outer s, or in no orbital, as between the atoms.", "These states are calculated without spin–orbit coupling, which would split Sn 5p.", "The remaining notes are on the crystal's structure and ground state.", "In a crystal of molecules, the gap in r²SCAN+rVV10 was typically 35 to 45% narrower than by G₀W₀ in our tests."], "caution": "Some of these results are doubtful; see the notes after them.", "values": {"filled_shells": {"N 2p": {"electrons_per_atom": 3.5, "centre_eV": -4.18, "lower_mark_eV": -9.1, "upper_mark_eV": -0.8}, "H 1s": {"electrons_per_atom": 0.7, "centre_eV": -6.03, "lower_mark_eV": -11.6, "upper_mark_eV": -3.2}, "Sn 5s": {"electrons_per_atom": 1.0, "centre_eV": -6.38, "lower_mark_eV": -11.7, "upper_mark_eV": -2.7}, "Sn 5p": {"electrons_per_atom": 1.4, "centre_eV": -4.18, "lower_mark_eV": -11.0, "upper_mark_eV": -1.1}, "C 2p": {"electrons_per_atom": 2.7, "centre_eV": -4.73, "lower_mark_eV": -9.6, "upper_mark_eV": -0.8}, "O 2p": {"electrons_per_atom": 4.7, "centre_eV": -3.68, "lower_mark_eV": -8.1, "upper_mark_eV": -0.7}}, "shares_within_0.3_eV_of_the_valence_band_top_percent": {"C 2p": 61, "O 2p": 32, "N 2p": 4, "the rest": 2}, "shares_within_0.3_eV_of_the_conduction_band_bottom_percent": {"C 2p": 63, "N 2p": 20, "O 2p": 13, "the rest": 4}, "shares_of_the_highest_filled_state_percent": {"C 2p": 62, "O 2p": 33, "N 2p": 2, "the rest": 2}, "shares_of_the_lowest_empty_state_percent": {"C 2p": 65, "N 2p": 17, "O 2p": 14, "Sn 5p": 1, "the rest": 4}}, "structure": {"cell": {"a": 9.101, "b": 13.156, "c": 12.755, "beta": 109.1}, "sites": [["N", "8f", 0.2008, 0.1197, 0.1759], ["H", "8f", 0.0474, 0.434, 0.5735], ["H", "8f", 0.0682, 0.1788, 0.8914], ["H", "8f", 0.1087, 0.1629, 0.4704], ["H", "8f", 0.1029, 0.4244, 0.3807], ["H", "8f", 0.1782, 0.0612, 0.4059], ["H", "8f", 0.1736, 0.0351, 0.6848], ["H", "8f", 0.2667, 0.184, 0.4183], ["Sn", "4e", 0, 0.1841, 0.25], ["C", "8f", 0.0513, 0.4192, 0.8991], ["C", "8f", 0.093, 0.319, 0.8857], ["C", "8f", 0.1356, 0.4974, 0.8747], ["C", "8f", 0.1585, 0.1429, 0.4064], ["C", "8f", 0.2192, 0.303, 0.8473], ["C", "8f", 0.2312, 0.3012, 0.1699], ["C", "8f", 0.2397, 0.0246, 0.1624], ["O", "8f", 0.014, 0.2408, 0.908], ["O", "8f", 0.1167, 0.3113, 0.2068], ["O", "8f", 0.1973, 0.125, 0.8522]], "relaxed_in": "r²SCAN+rVV10", "starting_structure": "a measured one from the Crystallography Open Database"}, "ground_state": {"method": "r²SCAN+rVV10", "program": "our DFT code", "energy_above_hull_meV_per_atom": 212, "magnetic_order": "none"}, "notes_on_the_results": {"notes": ["What a shell has below the lowest energy that is counted, as in the 2s bands of N, O and F, is left out, so its count can be short. That limit may run through a band here, so the marks and centres of H 1s and Sn 5p may depend on it.", "The remaining notes are on the crystal's structure and ground state.", "Its volume ends 7% smaller than in the measured structure from which it began. The calculation leaves out thermal and zero-point expansion."]}, "run_times": {"this_property": ["Our DFT code, r²SCAN+rVV10 single point with density of states (74 atoms, 48 k-points, 320-point k-mesh for the density of states): 2.1 min on 16 vCPUs (AMD EPYC)."]}}